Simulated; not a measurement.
{"formula": "MnOF", "space_group": "Imma", "property": "magnetic ground state among collinear orders", "method": {"name": "r²SCAN+U (U = 1.7 eV on Mn)", "program": "dft", "known_error": "On oxides and halides with a U in our tests, it told rightly whether a magnet has a net moment or is an antiferromagnet in 158 of 184, missed measured ordered moments by 0.3 μB on average, and gave an order to 10 of 11 that really have none. Its competing phases and elements may have used any of our builds. Put on one zero, their energies agreed within 0.13 meV per atom in nine of ten, but about one magnetic run in fifty ended in another state."}, "notes": ["The moments are spins alone, and a site's is that within a sphere whose radius is about 0.4 of its atom's shortest bond.", "In our tests on oxides, the gap in r²SCAN with a U missed measured ones by 0.5 eV on average, and was about as often too wide as too narrow."], "caution": "Some of these results are doubtful; see the notes after them.", "values": {"magnetic_order": "antiferromagnetic", "kind_of_order_is_decided_in_this_method": true, "net_moment_μB_per_formula_unit": 0.0, "site_moments_μB": {"Mn": [3.29, -3.29]}, "list_of_orders": [{"order": "spins opposed in all of the Mn–Mn pairs at 2.85 Å, half at 3.29 Å, none at 3.76 Å, all at 4.34 Å and all at 7.35 Å", "energy_meV_per_magnetic_atom": -62}, {"order": "the ground state's order (spins opposed in all of the Mn–Mn pairs at 2.85 Å, half at 3.29 Å, none at 3.76 Å, all at 4.34 Å and none at 7.35 Å)", "energy_meV_per_magnetic_atom": -62}, {"order": "spins opposed in half of the Mn–Mn pairs at 2.85 Å, half at 3.29 Å, all at 3.76 Å, all at 4.34 Å and half at 7.35 Å", "energy_meV_per_magnetic_atom": -51}, {"order": "spins opposed in all of the Mn–Mn pairs at 2.85 Å, none at 3.29 Å, none at 3.76 Å, none at 4.34 Å and all at 7.35 Å", "energy_meV_per_magnetic_atom": -50}, {"order": "parallel spins", "energy_meV_per_magnetic_atom": 0}]}, "structure": {"cell": {"a": 3.757, "b": 4.312, "c": 9.229}, "sites": [["Mn", "4e", 0, 0.25, 0.1342], ["O", "4e", 0, 0.25, 0.3366], ["F", "4e", 0, 0.25, 0.9241]], "relaxed_in": "r²SCAN+U (U = 1.7 eV on Mn)", "starting_structure": "a calculated one from the Materials Project"}, "ground_state": {"method": "r²SCAN+U", "program": "dft", "energy_above_hull_meV_per_atom": 36}, "notes_on_the_results": {"notes": ["By their coarse meshes of k-points, the list's energies can be several meV off.", "The crystal's relaxation began in space group C2/m with 6 atoms in the primitive cell, and ended within 0.03 Å of the higher symmetry of space group Imma.", "Another structure of this formula, one from the Materials Project in space group Cmmm, lies 22 meV per atom below the crystal.", "Spins are opposed in all of the Mn–Mn pairs at 2.85 Å and in half at 3.28 Å. The pairs that O or F bridges at over 140° are Mn–O–Mn at 3.76 Å (164°), all parallel; and Mn–F–Mn at 4.31 Å (152°), all opposed.", "This is the lowest state found from ten collinear starts. The list's distances and energies, per Mn, are from rougher runs with fewer k-points, on the structure relaxed from parallel spins. With the two compared states relaxed and with the full k-points, this state lies 64 meV per Mn below parallel spins. The list leaves out further states, from −49 up.", "The electrons with a U may settle in several states, and this is the lowest that a search found in this cell."]}}